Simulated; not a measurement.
{"material": "amorphous Ge₀.₇Si₀.₃O₂ on 4H-SiC", "family": "amorphous insulators on GaN and silicon carbide", "design": {"channel": "4H-SiC", "host": "Ge", "guest": "Si", "share": 0.3, "nitrogen": 0}, "what": "one cell of amorphous Ge₀.₇Si₀.₃O₂", "formula": "Ge26O74Si11", "method": "Quenched from the melt with the learned potential PET-MAD, which also gave the vibrations, and relaxed with its cell in r²SCAN (our DFT code). The gap with vibrations is from one snapshot, so its difference from the gap at rest is noisy. A gap is at Γ. It passes over one filled level for every 20 anions, and up to as many empty ones that are spread over fewer than ten atoms. The optical permittivity is from r²SCAN in VASP.", "check_against_measurements": {"summary": "Barriers for holes were compared with 18 photoemission values from three groups, mostly of simple oxides on GaN. A change of insulator within one group's values was 0.63 eV off, against 1.03 eV for predicting no change, but among the metal oxides alone it was hardly better than predicting no change. Barriers for electrons failed the same check (1.6 eV off, no better than no change), and oxynitrides, the interface's own dipole and the other properties are unchecked.", "properties": {"barrier for holes": {"bar": "missed, with an error in a change of 0.63 eV, where 0.5 was allowed and predicting no change gives 1.03", "least_change_taken_as_resolved": "0.65 eV"}}, "failed": {"barrier for electrons": "an error in a change of 1.63 eV, against a bar of 0.50 and 1.60 for predicting no change"}}, "known_limit": "Against 12 measured cases on GaN and SiC, ten of this method's conduction edges were within about 0.8 eV, as often high as low. MgO's was about 3 eV too low, and that of an oxide of Al and Ti 1.5 eV too high. So a change in the barrier for electrons between insulators was no better than predicting none.", "caveats": ["By our own rule, a cell is partly crystallised if its cations' strongest Bragg peak is over half a perfect crystal's. Glassy ones have 0.15 to 0.4 of it, and some lie between.", "The hybrid's gaps of these glasses can miss those of real films by about 2 eV either way. Silica's is 9.9 eV against a measured 8.9 (Afanas'ev and Stesmans, 2000), and MgO's barriers on GaN are 2.3 eV for holes and 0.1 for electrons, against a measured 1.2 and 2.8 (Supardan and colleagues, 2019)."], "quench_ps": 13.8, "partly_crystallised": false, "density_g_cm3": 3.213, "optical_permittivity_zz": 2.407, "gap_ev": {"r2scan": 4.226, "hse06": 5.45, "dielectric_dependent_pbe0": 8.016, "dielectric_dependent_pbe0_with_vibrations": 7.416}, "cations": {"Ge": {"anions_around": 4.038, "median_bond_angstrom": 1.746}, "Si": {"anions_around": 4.0, "median_bond_angstrom": 1.625}}, "largest_force_left_ev_angstrom": 0.025, "structure_from_learned_potential": {"lattice_angstrom": [[12.125, 0.0, 0.0], [0.0, 12.125, 0.0], [0.0, 0.0, 12.125]], "sites_fractional": [["O", 0.2886, 0.5065, 0.5216], ["Ge", 0.4469, 0.2569, 0.4761], ["O", 0.0141, 0.2851, 0.1825], ["O", 0.4005, 0.7564, 0.2986], ["Ge", 0.6303, 0.8583, 0.0838], ["O", 0.2809, 0.0058, 0.9982], ["Ge", 0.3642, 0.789, 0.5987], ["O", 0.4501, 0.3764, 0.2284], ["O", 0.0287, 0.7886, 0.4855], ["Ge", 0.2667, 0.1428, 0.7462], ["O", 0.6784, 0.3904, 0.2601], ["O", 0.1021, 0.565, 0.7778], ["O", 0.1021, 0.199, 0.375], ["Si", 0.3652, 0.2737, 0.2351], ["O", 0.8686, 0.7037, 0.7097], ["O", 0.2209, 0.0098, 0.7787], ["O", 0.6251, 0.0303, 0.7755], ["Si", 0.5905, 0.8008, 0.4989], ["Ge", 0.9435, 0.8986, 0.5019], ["O", 0.1675, 0.6503, 0.3954], ["O", 0.2307, 0.8012, 0.883], ["Ge", 0.292, 0.9307, 0.8761], ["Ge", 0.4232, 0.6234, 0.2524], ["O", 0.0206, 0.1727, 0.7734], ["Si", 0.8067, 0.1206, 0.2538], ["O", 0.2726, 0.9117, 0.2076], ["O", 0.7338, 0.8266, 0.1807], ["O", 0.8297, 0.6335, 0.0302], ["Ge", 0.0998, 0.7826, 0.944], ["Ge", 0.4792, 0.2464, 0.0244], ["O", 0.1018, 0.3799, 0.6591], ["O", 0.6251, 0.8059, 0.3702], ["O", 0.1313, 0.0878, 0.1508], ["O", 0.4035, 0.341, 0.9458], ["O", 0.3845, 0.3108, 0.5936], ["Si", 0.8779, 0.4187, 0.8435], ["O", 0.5799, 0.9276, 0.5405], ["Si", 0.9229, 0.1751, 0.8642], ["O", 0.687, 0.744, 0.5732], ["Ge", 0.4942, 0.0613, 0.8283], ["O", 0.6254, 0.542, 0.0332], ["Ge", 0.1188, 0.3061, 0.2802], ["Ge", 0.4093, 0.8899, 0.2462], ["O", 0.5217, 0.1331, 0.9482], ["O", 0.9818, 0.4391, 0.9278], ["O", 0.434, 0.9323, 0.8526], ["O", 0.7537, 0.2115, 0.1737], ["Si", 0.2914, 0.3648, 0.8762], ["Ge", 0.7294, 0.9845, 0.8623], ["O", 0.8565, 0.1757, 0.3658], ["O", 0.4073, 0.1912, 0.138], ["O", 0.4979, 0.1314, 0.5207], ["O", 0.2089, 0.4393, 0.9518], ["Ge", 0.9801, 0.1536, 0.4352], ["O", 0.5994, 0.3103, 0.0636], ["O", 0.4572, 0.6011, 0.901], ["O", 0.0933, 0.6472, 0.9903], ["O", 0.0002, 0.825, 0.8447], ["O", 0.9617, 0.2223, 0.5595], ["O", 0.7699, 0.4846, 0.8802], ["O", 0.5118, 0.914, 0.1475], ["O", 0.3559, 0.9326, 0.5735], ["O", 0.0105, 0.0152, 0.4574], ["Ge", 0.7265, 0.7264, 0.7083], ["O", 0.7172, 0.0265, 0.2888], ["O", 0.8455, 0.0653, 0.8503], ["Ge", 0.5537, 0.425, 0.3158], ["Ge", 0.0975, 0.5233, 0.9162], ["Ge", 0.0666, 0.2403, 0.6551], ["O", 0.5837, 0.7528, 0.9998], ["O", 0.4396, 0.6284, 0.1106], ["O", 0.4714, 0.7397, 0.5123], ["O", 0.5368, 0.5675, 0.3239], ["O", 0.1927, 0.1747, 0.6266], ["O", 0.3127, 0.5347, 0.2782], ["Ge", 0.1202, 0.6891, 0.5239], ["Si", 0.9096, 0.8275, 0.7506], ["Ge", 0.2253, 0.5202, 0.3898], ["Si", 0.7591, 0.527, 0.0104], ["O", 0.9259, 0.9093, 0.6469], ["O", 0.981, 0.1688, 0.9831], ["O", 0.6923, 0.957, 0.9967], ["O", 0.8319, 0.8689, 0.4165], ["O", 0.6307, 0.6586, 0.7829], ["O", 0.4765, 0.5335, 0.6593], ["O", 0.3644, 0.2273, 0.3614], ["O", 0.2368, 0.2459, 0.8436], ["O", 0.0901, 0.8753, 0.0544], ["O", 0.2404, 0.3073, 0.2056], ["Ge", 0.4871, 0.6316, 0.765], ["Ge", 0.0066, 0.1531, 0.1214], ["Ge", 0.1922, 0.9675, 0.1039], ["Si", 0.7048, 0.3319, 0.1421], ["O", 0.789, 0.4122, 0.0796], ["O", 0.9083, 0.0672, 0.184], ["O", 0.7766, 0.8571, 0.7933], ["O", 0.4158, 0.7513, 0.7284], ["O", 0.4359, 0.9823, 0.3536], ["O", 0.23, 0.7378, 0.604], ["Ge", 0.3625, 0.4473, 0.6312], ["Ge", 0.4612, 0.9964, 0.4938], ["O", 0.5438, 0.3588, 0.4438], ["O", 0.8525, 0.2866, 0.8447], ["Ge", 0.7328, 0.8846, 0.3129], ["O", 0.9149, 0.4612, 0.7204], ["Si", 0.5296, 0.6298, 0.012], ["Si", 0.0385, 0.4965, 0.6813], ["O", 0.1203, 0.426, 0.3612], ["O", 0.311, 0.4377, 0.7648], ["O", 0.0446, 0.5775, 0.5758], ["O", 0.4117, 0.1361, 0.7372]]}, "structure_after_r2scan": {"lattice_angstrom": [[12.195, -0.289, -0.503], [-0.289, 11.983, 0.448], [-0.503, 0.448, 12.003]], "sites_fractional": [["O", 0.2334, 0.4673, 0.523], ["Ge", 0.4589, 0.2633, 0.4851], ["O", 0.027, 0.2789, 0.1489], ["O", 0.4297, 0.7592, 0.293], ["Ge", 0.6219, 0.857, 0.0907], ["O", 0.2739, 0.0028, 0.9968], ["Ge", 0.3728, 0.786, 0.5843], ["O", 0.4612, 0.386, 0.2282], ["O", 0.074, 0.8218, 0.5052], ["Ge", 0.2596, 0.1464, 0.7552], ["O", 0.6941, 0.3893, 0.2631], ["O", 0.084, 0.58, 0.7794], ["O", 0.1225, 0.1952, 0.355], ["Si", 0.377, 0.2776, 0.2361], ["O", 0.8684, 0.6933, 0.7435], ["O", 0.2171, 0.005, 0.77], ["O", 0.6151, 0.0365, 0.7878], ["Si", 0.6089, 0.8045, 0.5367], ["Ge", 0.9648, 0.906, 0.5118], ["O", 0.1421, 0.6449, 0.3798], ["O", 0.2282, 0.7921, 0.8945], ["Ge", 0.2874, 0.9263, 0.8803], ["Ge", 0.4393, 0.6221, 0.2629], ["O", 0.9963, 0.1658, 0.7379], ["Si", 0.8189, 0.1209, 0.2327], ["O", 0.2891, 0.9234, 0.223], ["O", 0.7153, 0.8112, 0.2024], ["O", 0.7709, 0.6494, 0.9283], ["Ge", 0.1013, 0.7719, 0.9549], ["Ge", 0.4803, 0.2442, 0.0335], ["O", 0.0778, 0.3944, 0.6877], ["O", 0.6595, 0.8138, 0.4151], ["O", 0.13, 0.0724, 0.1483], ["O", 0.3913, 0.3384, 0.96], ["O", 0.405, 0.3257, 0.5918], ["Si", 0.8593, 0.4119, 0.832], ["O", 0.5898, 0.9332, 0.565], ["Si", 0.922, 0.168, 0.8426], ["O", 0.6854, 0.7447, 0.6346], ["Ge", 0.492, 0.0659, 0.843], ["O", 0.6006, 0.5384, 0.0147], ["Ge", 0.1328, 0.3054, 0.2518], ["Ge", 0.4289, 0.9005, 0.2476], ["O", 0.5237, 0.135, 0.9639], ["O", 0.9602, 0.4415, 0.925], ["O", 0.4291, 0.9334, 0.8705], ["O", 0.771, 0.2287, 0.1609], ["Si", 0.2757, 0.3518, 0.8837], ["Ge", 0.7265, 0.9745, 0.8641], ["O", 0.8816, 0.1638, 0.346], ["O", 0.4215, 0.1888, 0.1558], ["O", 0.4987, 0.1324, 0.5388], ["O", 0.1931, 0.4253, 0.9457], ["Ge", 0.005, 0.1645, 0.4259], ["O", 0.6003, 0.32, 0.0653], ["O", 0.4188, 0.6093, 0.9032], ["O", 0.0888, 0.6304, 0.9992], ["O", 0.0023, 0.8352, 0.8581], ["O", 0.9902, 0.2689, 0.5159], ["O", 0.7415, 0.4509, 0.8637], ["O", 0.5125, 0.9266, 0.1364], ["O", 0.3563, 0.9281, 0.5417], ["O", 0.0251, 0.0394, 0.5043], ["Ge", 0.7283, 0.6948, 0.7792], ["O", 0.7273, 0.0247, 0.2706], ["O", 0.8436, 0.0561, 0.8463], ["Ge", 0.5756, 0.4249, 0.3171], ["Ge", 0.0857, 0.5165, 0.9155], ["Ge", 0.0624, 0.2598, 0.6458], ["O", 0.5656, 0.7515, 0.0097], ["O", 0.4303, 0.6112, 0.1186], ["O", 0.4852, 0.7446, 0.5167], ["O", 0.5644, 0.569, 0.3223], ["O", 0.193, 0.2083, 0.6335], ["O", 0.3369, 0.538, 0.3245], ["Ge", 0.1209, 0.6889, 0.5112], ["Si", 0.9038, 0.8223, 0.7619], ["Ge", 0.2115, 0.5208, 0.3823], ["Si", 0.722, 0.5262, 0.9699], ["O", 0.918, 0.8959, 0.6463], ["O", 0.0035, 0.1628, 0.9551], ["O", 0.698, 0.9479, 0.0024], ["O", 0.8767, 0.8802, 0.3936], ["O", 0.6029, 0.6216, 0.7947], ["O", 0.4297, 0.5533, 0.6538], ["O", 0.3707, 0.2344, 0.3669], ["O", 0.2237, 0.2259, 0.863], ["O", 0.1053, 0.8484, 0.0737], ["O", 0.2546, 0.3086, 0.1874], ["Ge", 0.4621, 0.6342, 0.7683], ["Ge", 0.0138, 0.1447, 0.0987], ["Ge", 0.1978, 0.96, 0.1093], ["Si", 0.7122, 0.347, 0.1409], ["O", 0.7802, 0.448, 0.0751], ["O", 0.9029, 0.0683, 0.1542], ["O", 0.7778, 0.8519, 0.8093], ["O", 0.4191, 0.7687, 0.7261], ["O", 0.4799, 0.9899, 0.3499], ["O", 0.253, 0.701, 0.579], ["Ge", 0.3387, 0.4403, 0.6286], ["Ge", 0.4768, 0.9986, 0.4943], ["O", 0.5708, 0.35, 0.4468], ["O", 0.8488, 0.2771, 0.8282], ["Ge", 0.745, 0.8846, 0.3237], ["O", 0.8907, 0.4723, 0.7113], ["Si", 0.505, 0.6268, 0.0129], ["Si", 0.0155, 0.5117, 0.6816], ["O", 0.1196, 0.4332, 0.3076], ["O", 0.2967, 0.4126, 0.7623], ["O", 0.0255, 0.5912, 0.5682], ["O", 0.4039, 0.149, 0.7533]]}, "run_times": ["r²SCAN and HSE06 on the channel's crystal in our DFT code (8 atoms): 8 s on 16 vCPUs (Intel Xeon).", "melt, quench and vibrations of the glass with PET-MAD, 6 runs (111 atoms): 1,515 to 1,641 s each on 4 vCPUs (AMD EPYC).", "r²SCAN relaxation of the glass in our DFT code, 6 runs (111 atoms): 100 to 684 s each on 16 vCPUs (AMD EPYC).", "levels of the glass in our DFT code, once with HSE06 and twice with dielectric-dependent PBE0, 6 runs (111 atoms): 326 to 715 s each on 16 vCPUs (AMD EPYC, Intel Xeon).", "melt and quench of the insulator on the channel with PET-MAD, 10 runs (288 atoms): 1,111 to 2,542 s each on 16 vCPUs (AMD EPYC).", "r²SCAN relaxation of the stack in our DFT code, 10 runs (384 atoms): 179 to 761 s each on 16 vCPUs (AMD EPYC, Intel Xeon)."]}